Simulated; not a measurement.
{"formula": "Ba2ScAsO6", "space_group": "Fm-3m", "property": "spin–orbit splittings at the band edges", "method": {"name": "r²SCAN with spin–orbit coupling", "program": "dft", "known_error": "In our tests on 11 semiconductors with no atom heavier than tellurium, r²SCAN's split-off energies were typically 5% under the measured ones (in Carrier and Wei, arXiv:cond-mat/0403409), while its gaps are usually too narrow, and its spin splittings have had only one test against measurement (Sakano et al., arXiv:1205.3005)."}, "notes": ["The bands, and so the gap, were made self-consistent with spin–orbit coupling, with no atom moved.", "The crystal has an inversion, which with time reversal keeps every level twofold, so no band's spins are split.", "The remaining notes are on the crystal's structure and ground state.", "The gap in r²SCAN is typically 20 to 30% too narrow, by our tests."], "structure": {"cell": {"a": 8.005}, "sites": [["Ba", "8c", 0.25, 0.25, 0.25], ["Sc", "4a", 0, 0, 0], ["As", "4b", 0.5, 0.5, 0.5], ["O", "24e", 0.2661, 0, 0]], "relaxed_in": "r²SCAN", "starting_structure": "a calculated one from the Open Quantum Materials Database"}, "values": {"r²SCAN_gap_without_the_coupling_eV": 3.43, "r²SCAN_gap_with_the_coupling_eV": 3.42, "valence_top_at": "Γ", "conduction_bottom_at": "X", "valence_split_off_energy_eV": 0.018, "valence_spin_splitting_meV": 0, "valence_spin_splitting_coefficient_α_eV_Å": 0, "conduction_spin_splitting_meV": 0, "conduction_spin_splitting_coefficient_α_eV_Å": 0}, "ground_state": {"method": "r²SCAN", "program": "dft", "energy_above_hull_meV_per_atom": 78, "magnetic_order": "none"}, "notes_on_the_results": {"notes": ["Without the coupling, the valence edge at Γ is a threefold level. With it, the edge there is fourfold, counting spins, and a twofold level lies 18 meV lower, which is the split-off energy.", "Without the coupling, the conduction edge isn't a threefold level that lies clear of the other bands, so it gets no split-off energy."]}, "run_times": {"this_property": ["r²SCAN+SOC single point with band energies (10 atoms, 4×4×4 k-mesh, with a search for the band edges over many further k-points): 6 s on 16 vCPUs (AMD EPYC)."]}}